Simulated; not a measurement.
{"formula": "Sr6RhPd", "space_group": "Amm2", "property": "Bader charges", "method": {"name": "r²SCAN+rVV10, with Bader's analysis of the density", "program": "our DFT code", "known_error": "In our tests on over 100 crystals, our DFT code's and VASP's mean charges of an element differed by 0.01 e in the median, and by about 0.3 e at most, in perchlorates, where our DFT code's match a calculation with all the electrons."}, "notes": ["Sites are numbered by element in the order of the structure's list, and are given only where an element's atoms differ by 0.05 e or more.", "A Bader charge is not an oxidation state: in a salt it's usually smaller, and in an alloy it also counts how the atoms share the space.", "Our own script averages the atoms' charges, and gives any maximum of the density on a bond between two like atoms of a non-metal or metalloid to those atoms.", "Electrons between the atoms, as in an electride, count as an atom's unless the density has a maximum there."], "values": {"mean_charges_e": {"Sr": 0.84, "Rh": -2.67, "Pd": -2.37}, "charges_of_unlike_sites_e": {"Sr1": 0.87, "Sr2": 0.82, "Sr3": 0.93, "Sr4": 0.74}, "mean_basin_volumes_Å3": {"Sr": 32.7, "Rh": 53.0, "Pd": 51.6}}, "structure": {"cell": {"a": 10.215, "b": 4.262, "c": 13.826}, "sites": [["Sr", "2a", 0, 0, 0], ["Sr", "2b", 0.5, 0, 0.1754], ["Sr", "4c", 0.1727, 0, 0.7406], ["Sr", "4c", 0.316, 0, 0.4413], ["Rh", "2a", 0, 0, 0.3482], ["Pd", "2b", 0.5, 0, 0.8357]], "relaxed_in": "r²SCAN+rVV10", "starting_structure": "a calculated one from the Open Quantum Materials Database"}, "ground_state": {"method": "r²SCAN+rVV10", "program": "our DFT code", "energy_above_hull_meV_per_atom": 17, "magnetic_order": "none"}, "run_times": {"this_property": ["Our DFT code, r²SCAN+rVV10 single point with Bader charges (8 atoms, 288 k-points): 22 s on 16 vCPUs (AMD EPYC)."]}}